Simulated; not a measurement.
{"formula": "ZnS", "space_group": "P3m1", "property": "vacancy", "of": {"defect": "S vacancy", "site": ["S", "1a", 0, 0, 0.3442], "charge": 0}, "method": {"name": "r²SCAN supercell, relaxed in a fixed cell", "program": "dft", "known_error": "In 25 pure metals the vacancy's energy was 0.3 eV from the measured one on average and up to 1.1 eV off, and five vacancies other than O's in compounds with a gap were 0.2 to 1.1 eV too low; no alloy or metallic compound was checked, and of magnetic compounds only two oxides, whose O vacancies were 0.3 and 0.9 eV too high."}, "notes": ["It is in a supercell of 112 atoms that repeats every 10.1 Å.", "In the compound the chemical potential of S is at most its element's, and wherever it is lower, the vacancy costs less by as much.", "Only the neutral defect was calculated, though in a crystal with a gap a charged one may cost less.", "An element's sites are numbered in the order in which the structure lists them.", "The remaining notes are on the crystal's structure and ground state.", "The gap in r²SCAN is typically 20 to 30% too narrow, by our tests."], "values": {"formation_energy_with_its_atom_put_in_its_element_eV": 4.02, "the_same_with_no_atom_moved_eV": 4.6, "element_as": "orthorhombic S₈ (space group Fddd)", "change_of_net_moment_muB": 0.0}, "structure": {"cell": {"a": 3.81, "c": 24.91}, "sites": [["Zn", "1a", 0, 0, 0], ["Zn", "1a", 0, 0, 0.2504], ["Zn", "1a", 0, 0, 0.6253], ["Zn", "1b", "1/3", "2/3", 0.1251], ["Zn", "1b", "1/3", "2/3", 0.3755], ["Zn", "1b", "1/3", "2/3", 0.7502], ["Zn", "1c", "2/3", "1/3", 0.5004], ["Zn", "1c", "2/3", "1/3", 0.8751], ["S", "1a", 0, 0, 0.0937], ["S", "1a", 0, 0, 0.3442], ["S", "1a", 0, 0, 0.719], ["S", "1b", "1/3", "2/3", 0.2189], ["S", "1b", "1/3", "2/3", 0.4691], ["S", "1b", "1/3", "2/3", 0.8439], ["S", "1c", "2/3", "1/3", 0.594], ["S", "1c", "2/3", "1/3", 0.9688]], "relaxed_in": "r²SCAN", "starting_structure": "a calculated one from the Materials Project"}, "ground_state": {"method": "r²SCAN", "program": "dft", "energy_above_hull_meV_per_atom": 0, "magnetic_order": "none"}, "notes_on_the_results": {"notes": ["Of the sites that DFT relaxed, the cheapest is S2.", "Relaxing moves the nearest atoms: 4 Zn by between 0.51 Å inwards and 0.43 Å outwards. The distances that shorten by 0.4 Å or more, to under 3.6 Å, are 3 Zn–Zn from 3.81 to 2.89 Å.", "The crystal's gap in r²SCAN is 2.72 eV, and the vacancy leaves no level deep in it, and no free electrons or holes. Its filled levels lie in the valence band or near it, so any electrons that it frees lie that low, which doesn't rule out a deep donor.", "A learned potential (PET-OMat) gave DFT its first guesses. It also pushed the atoms around this vacancy to look for other minima, and the lowest that it reached in that way led DFT to the same energy as another starting structure. Also relaxed: S4 from its first guess, 0.01 eV higher (its largest move is Zn's 0.55 Å and its shortest new contact is Zn–Zn at 2.88 Å); S6 from its first guess, 0.01 eV higher (its largest move is Zn's 0.54 Å and its shortest new contact is Zn–Zn at 2.89 Å); S7 from its first guess, 0.01 eV higher (its largest move is Zn's 0.53 Å and its shortest new contact is Zn–Zn at 2.89 Å); S3 from its first guess, 0.01 eV higher; S8 from its first guess, 0.01 eV higher; S5 from its first guess, 0.01 eV higher; S1 from its first guess, 0.02 eV higher; S3 from the undistorted crystal, 0.08 eV higher; S6 from the undistorted crystal, 0.08 eV higher; S7 from the undistorted crystal, 0.09 eV higher; S8 from the undistorted crystal, 0.09 eV higher; S2 from the undistorted crystal, 0.09 eV higher; and 3 more."]}, "run_times": {"this_property": ["The learned potential PET-OMat, relaxations of a supercell with a vacancy (111 atoms, 8 defect positions): 1.7 min on 16 vCPUs (Intel Xeon).", "r²SCAN relaxation in a fixed cell, 25 runs (4 k-points): from 32 s (111 atoms, 5 steps) to 80 s (111 atoms, 9 steps) on 16 vCPUs, summing to 21 min.", "r²SCAN single point, 72 runs (111 atoms): from 20 s (4 k-points) to 75 s (4 k-points, spin-polarised) on 16 vCPUs, summing to 59 min.", "r²SCAN single point, 2 runs (16 atoms): 12 s (28 k-points) and 21 s (63 k-points) on 4 vCPUs (AMD EPYC).", "Together these used 22 vCPU-hours.", "Its runs, timed or not, include those on the perfect crystal, but not any shared ones behind its element's energy."]}}